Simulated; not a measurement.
{"formula": "VNi2Pt5", "space_group": "Pbam", "property": "orbital make-up of the electronic states", "method": {"name": "r²SCAN, with Löwdin's projections of the states", "program": "our DFT code", "known_error": "In our tests on 61 crystals, our DFT code and VASP agreed within 0.05 eV on a centre and 1 point on a share nine times in ten, but another choice of orbitals often changes a share by 10 to 60% of itself, and typically moves a centre by 0.1 eV, or by 0.3 for an early metal's d and 0.7 for a metal's p."}, "notes": ["Our DFT code projects the states on free atoms' orbitals, made orthogonal by Löwdin's method, and our own script averages over energy, so counts and shares are approximate.", "A shell's centre is the mean energy of the middle 80% of its filled states, over all its element's atoms, and its marks are the means around their 10% and 90% points. Its count includes its share of the bonds, so a formally empty shell has one too.", "Energies are from the Fermi level, and states are counted down to −12 eV, or −17 for V 3d. A shell may have gaps between its marks, so its centre is a mean and needn't be a level. Weight in a distant band can pull a mark far out, and the centre too.", "Densities of states are of both spins, and are converged to about 5%, except beside narrow peaks and in dips. Those at the Fermi level are averaged over about 0.1 eV, so beside a steep edge they take in its tail.", "The rest of the states lies in shells that aren't named, such as most elements' outer s, or in no orbital, as between the atoms. Most metals' empty p shells aren't projected on, so their neighbours' counts and shares take in part of that weight.", "These states are calculated without spin–orbit coupling, which would split Pt 5d.", "The remaining notes are on the crystal's structure and ground state.", "r²SCAN can give a metal moments that are too large, or that the real one lacks, and can choose the wrong order."], "caution": "The crystal's structure or ground state is in some doubt; see the notes after the results.", "structure": {"cell": {"a": 5.379, "b": 10.796, "c": 3.838}, "sites": [["V", "2a", 0, 0, 0], ["Ni", "4h", 0.2408, 0.3756, 0.5], ["Pt", "2c", 0, 0.5, 0], ["Pt", "4g", 0.0197, 0.7599, 0], ["Pt", "4h", 0.2363, 0.1169, 0.5]], "relaxed_in": "r²SCAN", "starting_structure": "a calculated one from the Alexandria database"}, "values": {"filled_shells": {"V 3d": {"electrons_per_atom": 3.8, "centre_eV": -2.69, "lower_mark_eV": -5.7, "upper_mark_eV": -0.4}, "Ni 3d": {"electrons_per_atom": 8.8, "centre_eV": -1.94, "lower_mark_eV": -4.2, "upper_mark_eV": -0.6}, "Pt 5d": {"electrons_per_atom": 9.0, "centre_eV": -3.85, "lower_mark_eV": -6.2, "upper_mark_eV": -1.1}}, "states_at_the_fermi_level_per_eV_per_atom": 0.97, "mean_states_per_eV_per_atom_in_ranges_from_the_fermi_level": {"−1.5 to 0 eV": 1.26, "−0.3 to 0 eV": 0.89, "0 to 0.3 eV": 1.02, "0 to 1.5 eV": 0.88}, "shares_at_the_fermi_level_percent": {"Pt 5d": 42, "Ni 3d": 35, "V 3d": 15, "the rest": 8}, "states_at_the_fermi_level_per_eV_per_atom_of_its_element": {"V 3d": 1.2, "Ni 3d": 1.35, "Pt 5d": 0.66}}, "ground_state": {"method": "r²SCAN", "program": "our DFT code", "energy_above_hull_meV_per_atom": 41, "magnetic_order": "ferrimagnetic", "kind_of_order_is_decided_in_this_method": false}, "notes_on_the_results": {"notes": ["Within 1.5 eV of the Fermi level the density of states, per eV and atom and averaged over about 0.1 eV, is highest (1.64) at the lower end of that range. Within 1.5 eV of the Fermi level it is lowest (0.63) at the upper end of that range.", "The remaining notes are on the crystal's structure and ground state.", "The magnetic order is undecided, since the lowest states are too close to rank with confidence."]}, "run_times": {"this_property": ["Our DFT code, r²SCAN single point with density of states (16 atoms, 252 k-points, 1,224-point k-mesh for the density of states, spin-polarised): 3.5 min on 16 vCPUs (Intel Xeon)."]}}